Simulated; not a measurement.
{"formula": "Zr3Ag2Ga4", "space_group": "C2/m", "property": "Bader charges", "method": {"name": "r²SCAN, with Bader's analysis of the density", "program": "our DFT code", "known_error": "In our tests on over 100 crystals, our DFT code's and VASP's mean charges of an element differed by 0.01 e in the median, and by about 0.3 e at most, in perchlorates, where our DFT code's match a calculation with all the electrons."}, "notes": ["Sites are numbered by element in the order of the structure's list, and are given only where an element's atoms differ by 0.05 e or more.", "A Bader charge is not an oxidation state: in a salt it's usually smaller, and in an alloy it also counts how the atoms share the space.", "Our own script averages the atoms' charges, and gives any maximum of the density on a bond between two like atoms of a non-metal or metalloid to those atoms.", "Electrons between the atoms, as in an electride, count as an atom's unless the density has a maximum there."], "values": {"mean_charges_e": {"Zr": 1.36, "Ag": -0.9, "Ga": -0.58}, "charges_of_unlike_sites_e": {"Ga1": -0.51, "Ga2": -0.65}, "mean_basin_volumes_Å3": {"Zr": 15.8, "Ag": 20.4, "Ga": 18.6}}, "structure": {"cell": {"a": 10.018, "b": 4.389, "c": 8.266, "beta": 116.51}, "sites": [["Zr", "2a", 0, 0, 0], ["Zr", "4i", 0.3407, 0, 0.3252], ["Ag", "4i", 0.3719, 0, 0.7068], ["Ga", "4i", 0.062, 0, 0.3958], ["Ga", "4i", 0.2811, 0, 0.9481]], "relaxed_in": "r²SCAN", "starting_structure": "a calculated one from the Alexandria database"}, "ground_state": {"method": "r²SCAN", "program": "our DFT code", "energy_above_hull_meV_per_atom": 104, "magnetic_order": "none"}, "run_times": {"this_property": ["Our DFT code, r²SCAN single point with Bader charges (9 atoms, 576 k-points): 20 s on 16 vCPUs (Intel Xeon)."]}}